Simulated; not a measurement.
{"formula": "Cu2HgO4", "space_group": "I4_1/amd", "property": "large polarons", "method": {"name": "r²SCAN, by Fröhlich's model and Feynman's solution of it, from the band masses, the Born charges and the vibrations at Γ", "program": "dft", "known_error": "In our tests on six simple semiconductors and halides, the electrons' coupling lay within 20% of the value that follows from measurements in five (listed by Devreese, arXiv:cond-mat/0004497) and was half of it in CuCl (whose measured phonon we took from memory), and holes, edges of d or f bands and compounds of Pb, Bi or Po weren't tested."}, "notes": ["Spin–orbit coupling is left out. Where an edge is made of the levels of Hg, other than s levels, it can change that carrier's mass severalfold, and the other values change with the mass.", "Masses are in electron masses, at the polar phonons' energy from each band edge, and α is the Fröhlich coupling. The model leaves out short-range forces, which can trap a carrier whatever its α.", "Here k is in the reciprocal vectors of the cell that is given.", "The remaining notes are on the crystal's structure and ground state.", "r²SCAN binds monovalent Cu in oxides too weakly against divalent Cu and the metal, by about 0.1 eV for each Cu atom in our test against measurement. So it makes Cu₂O unstable against CuO and Cu, though the real one is stable.", "In our tests on oxides and fluorides of Cu or Ag that is beyond divalent, the gap in r²SCAN was typically 45 to 65% narrower than HSE06's, which may itself be too wide."], "caution": "Some of these results are doubtful; see the notes after them.", "values": {"electron_frohlich_coupling": null, "electron_polaron_binding_meV": null, "electron_polaron_mass_m_e": null, "hole_frohlich_coupling": null, "hole_polaron_binding_meV": null, "hole_polaron_mass_m_e": null, "mean_longitudinal_polar_phonon_meV": null}, "structure": {"origin_choice": 2, "cell": {"a": 5.452, "c": 11.724}, "sites": [["Cu", "8c", 0, 0, 0], ["Hg", "4b", 0, 0.25, 0.375], ["O", "16h", 0, 0.0283, 0.7651]], "relaxed_in": "r²SCAN", "starting_structure": "a guess, made by putting other elements into another crystal's structure, and relaxing or resizing it with learned potentials"}, "ground_state": {"method": "r²SCAN", "program": "dft", "energy_above_hull_meV_per_atom": 40, "magnetic_order": "none"}, "notes_on_the_results": {"notes": ["A polar vibration is so soft that the coupling depends on small errors in the forces. The lowest polar one lies at 16 cm⁻¹, and its kinetic energy is 44% Cu, 33% Hg and 23% O. Adding (2.5 meV)² to the square of each vibration's energy changes the coupling by more than our limit of 8%.", "ε∞ is 8.23 and ε₀ is too large to be sure of, and 1/ε∞ − 1/ε₀, as a mean over directions, is 0.101. The longitudinal polar modes that screen most lie between 4 and 81 meV. One mean stands for them only roughly. Of all this, only ε∞ counts as a value.", "Electrons, at a point near k = (0.47, 0.47, 0): the conductivity mass is 1.9, and α uses ⟨√m⟩² = 2.4, over 2 bands. Summed over the polar modes, α is 6.68, and with a mean phonon of 11 meV the length √(ħ/2mω) is 12.3 Å. The polaron is bound by 81.0 meV, and its mass is 1000. With the band's anisotropy, the coupling is taken to add to the polaron's mass as α = 13.84 would in a round band. The bands' mixing, which is left out, would make the polaron heavier. By direction and band, the masses run from about 0.77 to 110 or more, so one mass stands for them only roughly. The polaron's binding and mass are unsure, since so strongly coupled a carrier may well trap itself and hop, which a large polaron's model doesn't describe. None of these numbers for the electrons counts as a value, since they rest on that soft vibration, and since in some directions their band turns back short of the energy at which its mass is fitted, which can make the conductivity mass several times too light.", "Holes, at Γ: the conductivity mass is 1.6, and α uses ⟨√m⟩² = 1.6, over 2 bands. Summed over the polar modes, α is 5.35, and with a mean phonon of 11 meV the length √(ħ/2mω) is 15.2 Å. The polaron is bound by 61.7 meV, and its mass is 8.2. With the band's anisotropy, the coupling is taken to add to the polaron's mass as α = 5.55 would in a round band. The bands' mixing, which is left out, would make the polaron heavier. The polaron's mass is unsure, since at so strong a coupling it rises steeply with any error in α, and the carrier may trap itself. Another valley at a point near k = (0.35, 0, 0), 0.08 eV further from the gap, is left out. None of these numbers for the holes counts as a value, since they rest on that soft vibration.", "The lowest vibration at Γ, at 16 cm⁻¹, is too near zero to tell whether the crystal would distort.", "With so narrow a calculated gap, ε∞ and a light band's mass can be far off, and the polarons' values with them.", "The remaining notes are on the crystal's structure and ground state.", "Another structure of this formula, one built by analogy with a form of Cu₂CdO₄, in space group I4_1/a, lies 40 meV per atom below the crystal."]}, "run_times": {"this_property": ["r²SCAN DFPT Γ-point phonons, permittivity and Born charges with their ground state (14 atoms, 147 k-points, further k-points of its own for the field's response): 50 s on 16 vCPUs (AMD EPYC).", "r²SCAN DFPT Γ-point phonons with their ground state (14 atoms, 600 k-points): 1.8 min on 16 vCPUs (AMD EPYC).", "r²SCAN single point with band energies (14 atoms, 147 k-points, bands at 92 k-points): 8 s on 16 vCPUs (AMD EPYC).", "r²SCAN single point with band energies, 5 runs (14 atoms, 147 k-points): from 10 s (bands at 1 k-point) to 15 s (bands at 49 k-points) on 4 vCPUs (AMD EPYC), summing to 57 s.", "Together these used 48 vCPU-minutes."]}}